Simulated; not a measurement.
{"formula": "Mg4P6N12S", "space_group": "I-43m", "property": "Seebeck coefficient against doping and temperature", "of": {"carriers": "electrons"}, "method": {"name": "Boltzmann equation at a constant relaxation time, on r²SCAN's bands with spin–orbit coupling", "program": "The DFT code and BoltzTraP2 26.3.1"}, "notes": ["BoltzTraP2 interpolated the bands from 71 k-points that symmetry leaves distinct, and misses further points near the edges by about 1 meV.", "Each mass is that of one parabolic band with as many electrons and the same conductivity or Seebeck coefficient.", "While one sign of carrier conducts, the coefficient depends on how the relaxation time changes with energy, and not on its length. The second set of values has scattering in proportion to the density of states, which in doped crystals missed measurements by more, nearly always falling short, and sometimes had the wrong sign.", "Doping only moves the Fermi level in the static crystal's bands, which is crude at 10²¹ per cm³. Phonon drag and polarons are left out, and whether the crystal can be so doped or so heated isn't calculated.", "The remaining notes are on the crystal's structure and ground state.", "The gap in r²SCAN is typically 20 to 30% too narrow, by our tests."], "caution": "Some of these results are doubtful; see the notes after them.", "values": {"net_doping_per_cm3": [1e+18, 1e+19, 1e+20, 1e+21], "seebeck_coefficient_microvolt_per_K": {"300 K": [-401, -210, -67, null], "600 K": [-492, -296, -123, null], "900 K": [-548, -351, -169, -79]}, "seebeck_coefficient_with_scattering_by_density_of_states_microvolt_per_K": {"300 K": [-349, -165, -39, null], "600 K": [-438, -244, -79, null], "900 K": [-489, -292, -112, 21]}, "conductivity_over_relaxation_time_1e18_per_ohm_m_s": {"300 K": [0.056, 0.55, 5.1, null], "600 K": [0.053, 0.52, 4.9, null], "900 K": [0.049, 0.49, 4.6, 29]}, "fermi_level_above_the_conduction_band_bottom_eV": {"300 K": [-0.06, 0.01, 0.15, null], "600 K": [-0.17, -0.04, 0.13, null], "900 K": [-0.3, -0.12, 0.1, 0.49]}, "conductivity_mass_in_electron_masses": {"300 K": [0.5, 0.51, 0.55, null], "600 K": [0.53, 0.54, 0.58, null], "900 K": [0.58, 0.58, 0.62, 0.98]}, "seebeck_mass_in_electron_masses": {"300 K": [0.49, 0.49, 0.5, null], "600 K": [0.49, 0.49, 0.5, null], "900 K": [0.51, 0.51, 0.52, 0.92]}, "highest_power_factor_over_relaxation_time_1e10_W_per_m_K2_s": {"300 K": 2.8, "600 K": 7.5, "900 K": 18}, "doping_at_that_power_factor_per_cm3": {"300 K": 3e+19, "600 K": 8e+19, "900 K": 1e+21}, "seebeck_coefficient_at_that_power_factor_microvolt_per_K": {"300 K": -135, "600 K": -140, "900 K": -79}, "with_a_coefficient_of_at_least_100_microvolt_per_K": {"highest_power_factor_over_relaxation_time_1e10_W_per_m_K2_s": {"900 K": 13}, "doping_at_that_power_factor_per_cm3": {"900 K": 2e+20}, "seebeck_coefficient_at_that_power_factor_microvolt_per_K": {"900 K": -134}}, "gap_of_these_bands_eV": 5.52}, "structure": {"cell": {"a": 8.285}, "sites": [["Mg", "8c", 0.1713, 0.1713, 0.1713], ["P", "12d", 0.25, 0.5, 0], ["N", "24g", 0.1428, 0.1428, 0.4173], ["S", "2a", 0, 0, 0]], "relaxed_in": "r²SCAN", "starting_structure": "a measured one from the Crystallography Open Database"}, "ground_state": {"method": "r²SCAN", "program": "dft", "energy_above_hull_meV_per_atom": 0, "magnetic_order": "none"}, "notes_on_the_results": {"notes": ["The bands have a gap of 5.52 eV, against a gap of 5.52 eV without spin–orbit coupling.", "Within 0.3 eV of their bottom, the conduction bands have minima at Γ (one valley).", "A null Seebeck coefficient at one doping is where the Fermi level would lie over 0.5 eV beyond the gap, which wasn't calculated.", "The highest power factor is sought among the dopings of 10¹⁷ to 10²¹ per cm³ that give the coefficient the carriers' own sign, and leave the Fermi level within 0.5 eV of the gap. At 900 K it is still rising at one of those limits. At 900 K its coefficient is under 100 μV/K in size, so the carriers' own conduction of heat would leave a poor thermoelectric."], "on_the_method": {"known_error": "In our only tests with gaps over 1 eV in r²SCAN, on three oxides and TiCoSb, whose gaps reach 2.2 eV, it fell short of all 14 measured coefficients, typically by a third."}}, "run_times": {"this_property": ["r²SCAN+SOC single point with band energies, 3 runs (23 atoms, 32 k-points): from 17 s (bands at 8 k-points) to 69 s (bands at 83 k-points) on 16 vCPUs (AMD EPYC), summing to 1.8 min.", "BoltzTraP2, band interpolation and Boltzmann transport (23 atoms, 32 bands, 71 irreducible k-points): 11 s on 4 vCPUs (AMD EPYC).", "BoltzTraP2, band interpolation and search for valleys (23 atoms, 32 bands, 71 irreducible k-points): 3 s on 4 vCPUs (AMD EPYC).", "Together these used 30 vCPU-minutes."]}}